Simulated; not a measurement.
{"formula": "Na3Ni(CO3)(PO4)", "space_group": "P2_1/m", "property": "electric field gradients and quadrupole couplings", "method": {"name": "r²SCAN+U (U = 2.4 eV on Ni)", "program": "our DFT code", "known_error": "In our tests on 74 crystals, none a known magnet or with a U, 83 quadrupole couplings lay typically 10% from the measured ones, but small ones can be far off, and in four salts with nearly degenerate d orbitals Fe's Mössbauer splittings were mostly 1.6 to 3 times too large."}, "notes": ["The gradients are for atoms at rest. Vzz is the tensor's principal value of largest size. A coupling is the size of eQVzz/h, for the isotope's tabulated quadrupole moment Q (Stone, IAEA, INDC(NDS)-0833, 2021). A site's number counts its element's sites in the structure's order.", "The gradient at Ni is less sure than the known error says. In our repeats of gradients over 0.3 × 10²¹ V/m² that passed our other checks, our DFT code's and VASP's sizes differed by over a quarter at 17 of 48 sites of Ni and 12 of 44 of Ir, against 4% of all others.", "The gradients are those of the magnetic state, whose order, uneven filling of the orbitals or slight distortion can give a site a gradient or an asymmetry that the structure's symmetry forbids. Where it makes a site's atoms differ, the largest is given. An NQR line leaves out the hyperfine field of that order, which would split it.", "The remaining notes are on the crystal's structure and ground state.", "In our tests on oxides of divalent Mn or Ni, the gap in r²SCAN with a U was mostly too narrow, by up to 1.8 eV.", "r²SCAN+U can choose the wrong magnetic order, or give one to a crystal that really has none."], "caution": "Some of these results are doubtful; see the notes after them.", "values": {"sites": {"Na1": {"Vzz_1e21_V_per_m2": 1.78, "asymmetry": 0.77, "Vzz_axis": "along b", "isotope": "23Na", "quadrupole_coupling_size_MHz": 4.47, "highest_NQR_line_MHz": 2.44}, "Na2": {"Vzz_1e21_V_per_m2": -0.9, "asymmetry": 0.53, "Vzz_axis": "towards a neighbouring O", "isotope": "23Na", "quadrupole_coupling_size_MHz": 2.26, "highest_NQR_line_MHz": 1.18}, "Ni": {"Vzz_1e21_V_per_m2": 2.62, "asymmetry": 0.32, "isotope": "61Ni", "quadrupole_coupling_size_MHz": 10.3, "highest_NQR_line_MHz": 5.23}, "C": {"Vzz_1e21_V_per_m2": 3.0, "asymmetry": 0.06}, "P": {"Vzz_1e21_V_per_m2": -0.21, "asymmetry": 0.93}, "O1": {"Vzz_1e21_V_per_m2": 9.34, "asymmetry": 0.2, "isotope": "17O", "quadrupole_coupling_size_MHz": 5.78, "highest_NQR_line_MHz": 1.72}, "O2": {"Vzz_1e21_V_per_m2": 11.4, "asymmetry": 0.64, "isotope": "17O", "quadrupole_coupling_size_MHz": 7.09, "highest_NQR_line_MHz": 1.99}, "O3": {"Vzz_1e21_V_per_m2": 8.88, "asymmetry": 0.45, "isotope": "17O", "quadrupole_coupling_size_MHz": 5.49, "highest_NQR_line_MHz": 1.59}, "O4": {"Vzz_1e21_V_per_m2": 11.9, "asymmetry": 0.94, "isotope": "17O", "quadrupole_coupling_size_MHz": 7.37, "highest_NQR_line_MHz": 1.97}, "O5": {"Vzz_1e21_V_per_m2": 11.3, "asymmetry": 0.62, "isotope": "17O", "quadrupole_coupling_size_MHz": 6.98, "highest_NQR_line_MHz": 1.97}, "O6": {"Vzz_1e21_V_per_m2": 8.78, "asymmetry": 0.21, "isotope": "17O", "quadrupole_coupling_size_MHz": 5.44, "highest_NQR_line_MHz": 1.62}}}, "structure": {"cell": {"a": 5.097, "b": 6.578, "c": 8.819, "beta": 90.73}, "sites": [["Na", "2e", 0.232, 0.25, 0.0817], ["Na", "4f", 0.2509, 0.5049, 0.7315], ["Ni", "2e", 0.7803, 0.25, 0.6512], ["C", "2e", 0.7249, 0.25, 0.9368], ["P", "2e", 0.2918, 0.25, 0.4152], ["O", "2e", 0.1485, 0.25, 0.5667], ["O", "2e", 0.5176, 0.25, 0.8514], ["O", "2e", 0.5916, 0.25, 0.4474], ["O", "2e", 0.7088, 0.25, 0.0814], ["O", "2e", 0.9506, 0.25, 0.8719], ["O", "4f", 0.2199, 0.0631, 0.3168]], "relaxed_in": "r²SCAN+U (U = 2.4 eV on Ni)", "starting_structure": "a calculated one from the Materials Project"}, "ground_state": {"method": "r²SCAN+U", "program": "our DFT code", "energy_above_hull_meV_per_atom": 0, "magnetic_order": "antiferromagnetic"}, "notes_on_the_results": {"notes": ["Where the asymmetry is near 1, Vzz's sign and axis say little.", "The remaining notes are on the crystal's structure and ground state.", "Learned potentials relaxed some other structures of this formula and put them higher, and DFT didn't calculate them, so one may still be lower."]}, "run_times": {"this_property": ["Our DFT code, r²SCAN+U single point with electric field gradients (52 atoms, 72 k-points, spin-polarised): 75 s on 16 vCPUs (AMD EPYC)."]}}